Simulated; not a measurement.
{"formula": "Sr2FeSbO6", "space_group": "P-1", "property": "band gap", "method": {"name": "HSE06, without phonons or spin–orbit coupling, but for the values that name the coupling", "program": "dft", "known_error": "In our tests on 44 magnetic insulators of 3d metals, HSE06 missed the measured gap, mostly an edge of absorption, by 0.7 eV on average, and was usually too wide."}, "notes": ["Whether the gap is direct is judged in the zone of the magnetic cell, which is twice as large as the crystal's primitive cell and folds its bands.", "Excitations within a partly filled d shell can absorb light far below this gap.", "That is with the moments along c, and is only an estimate, since a magnet's band edges may be other states in the two methods.", "The remaining notes are on the crystal's structure and ground state.", "The crystal's structure is within 0.1 Å of space group C2/m.", "r²SCAN+U can choose the wrong magnetic order, or give one to a crystal that really has none."], "values": {"band_gap_eV": 3.48, "gap_type": "indirect", "least_direct_gap_eV": 3.56, "band_gap_with_spin_orbit_eV": 3.48, "sizes_of_the_largest_moments_within_atomic_spheres_μB": {"Fe": 4.05}}, "structure": {"cell": {"a": 5.601, "b": 5.602, "c": 5.603, "alpha": 89.69, "beta": 60.04, "gamma": 60.01}, "sites": [["Sr", "2i", 0.4976, 0.7527, 0.2524], ["Fe", "1a", 0, 0, 0], ["Sb", "1g", 0, 0.5, 0.5], ["O", "2i", 0.0017, 0.7751, 0.7185], ["O", "2i", 0.0483, 0.6964, 0.2009], ["O", "2i", 0.4956, 0.2267, 0.2776]], "relaxed_in": "r²SCAN+U (U = 2.5 eV on Fe)", "starting_structure": "a calculated one from the Alexandria database"}, "ground_state": {"method": "r²SCAN+U", "program": "dft", "energy_above_hull_meV_per_atom": 0, "band_gap_eV": 2.49, "band_gap_with_spin_orbit_eV": 2.49, "magnetic_order": "antiferromagnetic"}, "notes_on_the_results": {"notes": ["Spin–orbit coupling doesn't change the gap in r²SCAN+U on this structure, and so is taken not to change HSE06's.", "The remaining notes are on the crystal's structure and ground state.", "The crystal's relaxation began in space group R-3 with 10 atoms in the primitive cell, and didn't keep that symmetry."]}, "run_times": {"this_property": ["HSE06 single point with band energies (20 atoms, 36 k-points, bands at 7 k-points, spin-polarised): 48 s on 16 vCPUs (AMD EPYC)."]}}